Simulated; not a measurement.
{"material": "amorphous SiO₂/largely crystalline HfO₂ with an oxide layer of Y, at 3.6×10¹⁴ cations/cm²", "family": "thinner and thicker dipole layers between amorphous silica and largely crystalline hafnia", "design": {"dopant": "Y", "codopant": null, "share": 50, "cations": 4}, "added_cations_1e14_per_cm2": {"Y": 3.63}, "method": "Learned potentials made this structure. NEP89 quenched the two films, and PET-MAD relaxed them, and then, with every mass set to 25 u, melted the middle of the stack at 5000 K, held it at 3200 K for 4.5 ps, cooled it to 1400 K in 9 ps and then to 100 K, and relaxed it. r²SCAN at 500 eV (PAW, Γ point, dipole correction) then relaxed it for up to 12 steps, towards 0.12 eV/Å. Atoms tagged 0 stayed where the potentials put them, and those tagged 2 moved as one body. The undoped stacks' and crystalline oxides' values were calculated beforehand in the DFT code, with the same PAW files. A threshold shift is the vacuum step of a blank, which is the same stack with a layer of HfO₂, less this stack's. The blank's layer has as many cations as this one. What HSE06 adds to the blank is taken from a blank with eight. No cell was tested for whether bonds still join the silica to the hafnia.", "check_against_measurements": "At this dose the method failed its check. With La, Al and Y, mean shifts from the blank were 0.165 V off, where predicting no shift gives 0.166, though the three came out in the measured order. From the stack with no layer, which wasn't the check's zero, they were 0.05 V off. The measured values were interpolated or scaled from other doses, and the other elements and quantities are unchecked at this one. Measured with Y alone, in other stacks: −0.14 V for 0.1 nm of its oxide, and −0.22 V for 0.7 nm (Zheng et al., IEEE Transactions on Electron Devices, 2022).", "limits": "There is no silicon channel, gate metal or fixed charge, and the layer was put at the interface by hand. The potentials have no explicit long-range electrostatics. PET-MAD's energies favour large dipoles more than r²SCAN's do, so it probably exaggerates differences between layers. The slab's free faces can set its gap. The melt's height is fixed by an assumed volume for each oxide, which the added thickness mostly repeats.", "note": "This is one small glass. Its step scatters from glass to glass by 0.6 to 1.2 V, depending on the layer, so only the mean of many is a prediction. A state's shares are as the DFT code divides it among the atoms, and another division would give other shares.", "zero_of_the_shifts": "The blank only adds HfO₂ to HfO₂, which should shift nothing, yet its vacuum step lies 0.21 ± 0.05 V from that of the stack with no layer, for an unknown cause. So the zero of these shifts is unsure by about that much, and those from the blank were mostly more negative than the measured ones. This layer's mean shift is negative from the blank and positive from the stack with no layer, so the calculation doesn't show which way it moves a threshold.", "threshold_shift_of_all_cells_V": {"mean": -0.165, "standard_error": 0.071, "cells": 128, "mean_from_the_stack_with_no_layer": 0.048}, "r2SCAN": {"vacuum_step_hafnia_less_silica_eV": -0.447, "slab_gap_eV": 4.047, "highest_filled_state_shares": {"O": 0.95, "Si": 0.0, "Hf": 0.05, "Y": 0.0}, "lowest_empty_state_shares": {"O": 0.41, "Si": 0.0, "Hf": 0.55, "Y": 0.04}, "threshold_shift_V": -1.168, "largest_force_left_eV_per_angstrom": 0.117, "dopants": {"Y": {"effective_coordination_number": 5.56, "oxygen_bond_angstrom": 2.26, "share_of_its_oxygens_on_Si": 0.43, "share_of_its_oxygens_on_Hf": 0.86}}, "Si_O_Si_bridges": 43, "oxygens_on_one_Si": 10, "O_O_bonds": 0}, "structure_from_the_learned_potentials": {"cell_angstrom": [10.5, 10.5, 28.0], "elements": "O O Si O O O O Si O O O Si O O O Si O Si Si O O O O O O O Si O Si Si O O O Si O O Si O Si O Si O O O O Si O O Si O Si O O O O Si O O Si O O Si Si O O Si Si O Si Si O O O O Hf O O O O O O O O O Hf Hf O Hf Hf O O Hf O Hf O O O Hf O Hf Hf O O O O O O Hf Hf O O O Hf Hf O O Hf O Hf O O Hf O O O Hf O O O O Hf Hf O Hf O O O Hf O O O O Hf Hf Y O O O O Y Y O Y O", "tags": "1000100110000110010010110010011010101111100110011111001110000100111100112212111222122212111221121121212122212211121212112222122111122211211121211111111111", "positions_angstrom": [[6.446, 9.036, 10.02], [10.329, 9.98, 5.561], [3.38, 1.358, 6.264], [6.757, 5.049, 8.458], [0.845, 9.126, 9.904], [6.169, 8.656, 5.761], [4.841, 9.188, 7.943], [3.539, 8.469, 11.97], [3.882, 4.158, 12.321], [3.032, 5.545, 5.336], [8.821, 7.913, 5.637], [7.364, 7.682, 6.304], [7.902, 3.769, 6.489], [8.404, 7.245, 10.112], [3.274, 2.159, 10.626], [0.332, 0.782, 6.38], [10.494, 8.426, 7.67], [4.187, 2.06, 9.268], [10.331, 9.633, 8.759], [9.469, 2.91, 8.485], [9.453, 4.96, 10.713], [4.723, 3.605, 9.085], [5.54, 5.531, 10.824], [5.218, 0.816, 9.564], [10.488, 4.592, 6.781], [1.016, 7.548, 5.37], [10.086, 3.672, 9.849], [3.54, 8.05, 5.998], [9.413, 3.357, 6.925], [4.596, 5.632, 12.171], [7.926, 1.272, 11.752], [0.295, 0.471, 7.983], [10.196, 2.452, 10.94], [10.304, 8.426, 6.039], [3.541, 6.836, 11.864], [1.853, 0.997, 5.944], [0.591, 9.022, 11.486], [8.261, 6.42, 12.623], [3.78, 2.536, 12.133], [5.302, 1.878, 12.36], [9.543, 1.321, 11.963], [9.912, 2.078, 6.057], [6.963, 6.157, 6.001], [6.822, 3.29, 10.576], [0.91, 4.449, 9.254], [3.625, 4.202, 6.102], [1.872, 6.428, 7.502], [2.006, 8.971, 12.238], [7.765, 8.476, 9.322], [3.961, 9.154, 10.547], [5.981, 4.403, 9.738], [10.23, 10.353, 11.793], [3.558, 1.579, 7.871], [3.666, 2.724, 5.413], [2.881, 1.799, 13.259], [5.067, 9.689, 9.485], [4.079, 2.574, 15.881], [4.324, 0.111, 5.797], [2.386, 6.914, 6.018], [5.187, 4.408, 6.47], [7.48, 7.823, 7.904], [9.134, 6.457, 11.274], [4.714, 9.126, 6.342], [2.556, 3.998, 7.326], [10.246, 7.622, 11.88], [6.829, 2.459, 11.987], [1.043, 9.24, 15.636], [9.825, 1.694, 13.512], [6.7, 4.818, 6.847], [1.29, 4.928, 7.738], [7.228, 3.367, 13.228], [8.806, 9.724, 9.264], [6.404, 5.765, 22.6], [1.154, 8.519, 20.839], [2.8, 3.99, 17.054], [1.146, 5.791, 20.648], [7.328, 7.313, 15.002], [4.587, 7.644, 16.595], [1.203, 8.435, 17.063], [4.658, 8.521, 20.827], [4.657, 0.546, 20.642], [6.404, 0.515, 22.595], [5.882, 9.76, 15.339], [2.902, 5.766, 22.593], [9.907, 9.639, 21.137], [8.152, 1.802, 22.232], [3.25, 4.628, 18.976], [8.153, 7.051, 22.229], [3.166, 8.836, 17.4], [1.453, 3.905, 15.497], [4.57, 5.022, 16.823], [4.654, 1.804, 22.226], [4.653, 3.27, 20.837], [3.856, 1.212, 18.77], [9.284, 6.832, 17.607], [9.904, 8.204, 22.664], [5.389, 6.048, 13.545], [10.142, 4.581, 16.314], [6.402, 8.206, 22.651], [4.669, 6.095, 18.535], [4.654, 7.056, 22.221], [4.312, 0.072, 17.114], [6.402, 2.956, 22.661], [5.764, 1.744, 18.316], [1.15, 3.267, 20.836], [9.901, 5.762, 22.6], [8.16, 8.516, 20.839], [8.809, 0.765, 15.29], [9.899, 4.386, 21.129], [9.901, 2.954, 22.657], [1.239, 5.508, 17.293], [9.746, 2.611, 15.904], [8.242, 8.491, 18.393], [2.9, 4.387, 21.129], [8.602, 9.663, 14.099], [2.907, 8.205, 22.65], [5.453, 7.904, 14.809], [9.907, 0.513, 22.608], [9.112, 7.766, 14.054], [2.903, 7.242, 18.66], [2.901, 2.955, 22.656], [2.907, 9.638, 21.125], [8.159, 0.54, 20.651], [4.655, 5.791, 20.644], [8.302, 9.906, 16.921], [1.152, 1.802, 22.228], [2.908, 0.514, 22.593], [0.254, 0.155, 15.721], [2.437, 2.296, 18.019], [6.554, 9.597, 18.931], [8.017, 5.412, 18.492], [6.404, 4.387, 21.131], [8.15, 3.262, 20.837], [1.151, 7.053, 22.228], [9.867, 4.744, 18.932], [6.246, 4.494, 18.938], [8.151, 5.79, 20.647], [0.733, 6.852, 18.685], [6.744, 7.009, 18.467], [2.946, 9.93, 19.053], [1.149, 0.544, 20.647], [10.024, 8.632, 19.164], [6.41, 9.639, 21.126], [6.376, 0.126, 17.219], [7.473, 5.138, 14.311], [7.027, 1.585, 15.888], [0.453, 8.216, 14.581], [4.45, 8.894, 13.248], [2.6, 9.736, 15.421], [1.134, 2.002, 14.725], [6.0, 3.328, 16.904], [7.876, 4.552, 16.614], [4.31, 0.698, 14.763], [9.571, 5.716, 14.816]]}, "structure_after_r2SCAN": {"cell_angstrom": [10.5, 10.5, 28.0], "elements": "O O Si O O O O Si O O O Si O O O Si O Si Si O O O O O O O Si O Si Si O O O Si O O Si O Si O Si O O O O Si O O Si O Si O O O O Si O O Si O O Si Si O O Si Si O Si Si O O O O Hf O O O O O O O O O Hf Hf O Hf Hf O O Hf O Hf O O O Hf O Hf Hf O O O O O O Hf Hf O O O Hf Hf O O Hf O Hf O O Hf O O O Hf O O O O Hf Hf O Hf O O O Hf O O O O Hf Hf Y O O O O Y Y O Y O", "tags": "1000100110000110010010110010011010101111100110011111001110000100111100112212111222122212111221121121212122212211121212112222122111122211211121211111111111", "positions_angstrom": [[6.457, 9.014, 10.023], [10.329, 9.98, 5.561], [3.38, 1.358, 6.264], [6.757, 5.049, 8.458], [0.867, 9.118, 9.87], [6.169, 8.656, 5.761], [4.841, 9.188, 7.943], [3.561, 8.488, 11.894], [3.898, 4.194, 12.237], [3.032, 5.545, 5.336], [8.821, 7.913, 5.637], [7.364, 7.682, 6.304], [7.902, 3.769, 6.489], [8.488, 7.248, 10.04], [3.289, 2.136, 10.592], [0.332, 0.782, 6.38], [10.494, 8.426, 7.67], [4.214, 2.053, 9.253], [10.331, 9.633, 8.759], [9.469, 2.91, 8.485], [9.482, 4.959, 10.692], [4.723, 3.605, 9.085], [5.581, 5.551, 10.782], [5.278, 0.828, 9.522], [10.488, 4.592, 6.781], [1.016, 7.548, 5.37], [10.107, 3.666, 9.84], [3.54, 8.05, 5.998], [9.413, 3.357, 6.925], [4.616, 5.665, 12.108], [7.987, 1.307, 11.799], [0.295, 0.471, 7.983], [10.24, 2.453, 10.914], [10.304, 8.426, 6.039], [3.556, 6.858, 11.773], [1.853, 0.997, 5.944], [0.631, 9.039, 11.455], [8.276, 6.479, 12.534], [3.783, 2.573, 12.086], [5.321, 1.908, 12.329], [9.62, 1.339, 11.97], [9.912, 2.078, 6.057], [6.963, 6.157, 6.001], [6.846, 3.278, 10.546], [0.928, 4.44, 9.245], [3.625, 4.202, 6.102], [1.872, 6.428, 7.502], [2.047, 8.999, 12.19], [7.783, 8.479, 9.316], [3.954, 9.193, 10.479], [5.993, 4.394, 9.729], [10.247, 10.356, 11.728], [3.558, 1.579, 7.871], [3.666, 2.724, 5.413], [2.884, 1.841, 13.196], [5.1, 9.702, 9.468], [4.17, 2.696, 15.602], [4.324, 0.111, 5.797], [2.386, 6.914, 6.018], [5.187, 4.408, 6.47], [7.48, 7.823, 7.904], [9.188, 6.47, 11.221], [4.714, 9.126, 6.342], [2.556, 3.998, 7.326], [10.306, 7.621, 11.826], [6.866, 2.48, 11.976], [1.124, 9.304, 15.457], [10.006, 1.707, 13.488], [6.7, 4.818, 6.847], [1.29, 4.928, 7.738], [7.242, 3.403, 13.204], [8.802, 9.741, 9.242], [6.442, 5.828, 22.316], [1.192, 8.582, 20.556], [2.873, 4.162, 16.784], [1.184, 5.854, 20.364], [7.396, 7.388, 14.903], [4.69, 7.743, 16.446], [1.328, 8.464, 16.853], [4.696, 8.584, 20.544], [4.695, 0.609, 20.359], [6.443, 0.578, 22.312], [5.957, 9.821, 15.17], [2.94, 5.829, 22.31], [9.945, 9.702, 20.853], [8.19, 1.865, 21.949], [3.351, 4.612, 18.695], [8.191, 7.114, 21.946], [3.279, 8.964, 17.172], [1.469, 4.073, 15.288], [4.653, 5.161, 16.544], [4.692, 1.866, 21.943], [4.691, 3.332, 20.554], [3.811, 1.369, 18.487], [9.383, 6.899, 17.534], [9.942, 8.266, 22.381], [5.422, 6.099, 13.458], [10.204, 4.614, 16.267], [6.44, 8.269, 22.368], [4.789, 6.203, 18.272], [4.692, 7.119, 21.938], [4.361, 0.212, 16.876], [6.44, 3.019, 22.377], [5.742, 1.853, 18.104], [1.188, 3.33, 20.553], [9.939, 5.825, 22.316], [8.198, 8.579, 20.556], [8.898, 0.824, 15.17], [9.937, 4.448, 20.846], [9.939, 3.017, 22.374], [1.294, 5.602, 17.219], [9.857, 2.638, 15.874], [8.28, 8.569, 18.197], [2.939, 4.45, 20.846], [8.695, 9.699, 13.998], [2.945, 8.268, 22.367], [5.545, 7.966, 14.665], [9.945, 0.576, 22.325], [9.196, 7.792, 13.958], [3.015, 7.371, 18.47], [2.94, 3.018, 22.373], [2.945, 9.701, 20.842], [8.198, 0.603, 20.368], [4.693, 5.854, 20.36], [8.328, 9.986, 16.759], [1.19, 1.865, 21.945], [2.946, 0.577, 22.31], [0.282, 0.153, 15.681], [2.403, 2.332, 17.491], [6.554, 9.643, 18.696], [8.064, 5.456, 18.26], [6.442, 4.45, 20.848], [8.188, 3.325, 20.553], [1.189, 7.116, 21.945], [9.786, 4.522, 18.572], [6.278, 4.569, 18.678], [8.189, 5.853, 20.364], [0.895, 7.127, 18.465], [6.763, 7.073, 18.214], [2.956, 10.073, 18.778], [1.188, 0.607, 20.364], [10.084, 8.874, 18.866], [6.449, 9.701, 20.842], [6.417, 0.232, 17.036], [7.538, 5.212, 14.218], [7.091, 1.656, 15.706], [0.556, 8.285, 14.397], [4.511, 8.932, 13.124], [2.651, 9.87, 15.244], [1.314, 2.016, 14.901], [6.039, 3.403, 16.666], [7.905, 4.619, 16.389], [4.453, 0.793, 14.53], [9.625, 5.818, 14.756]]}, "run_times": ["melt and quench of 2 cells with the learned potential PET-MAD, 64 runs (154 atoms): 2,004 to 4,438 s each on 4 vCPUs (AMD EPYC, Intel Xeon).", "r²SCAN relaxation, 128 runs (154 atoms): 98 to 738 s each on 16 vCPUs (AMD EPYC, Intel Xeon).", "HSE06 single point, 4 runs (154 atoms): 364 to 607 s each on 16 vCPUs (AMD EPYC)."]}